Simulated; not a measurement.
{"formula": "Cu2GaAlSe4", "space_group": "I-42m", "property": "phonon spectrum", "method": {"name": "harmonic phonons by finite displacements in r²SCAN", "program": "The DFT code for the forces and phonopy 4.13 for the interpolation, with our own scripts for the force constants and sums", "known_error": "In our tests of r²SCAN on insulators without moments, the highest optical frequency at Γ, without any longitudinal shift, was typically 1.3% from the measured one (91 crystals) and the entropy at 298 K 1.2% (62), with nine in ten within about 6 and 4%, but one soft polar mode was 30% too low."}, "notes": ["The force constants are from frozen waves at 4 distinct wavevectors, on a superlattice that is at least 11 Å across.", "The LO–TO splitting is from Born charges and ε∞ found by perturbation theory with r²SCAN.", "The optical frequencies at Γ are without the shift of the longitudinal modes.", "The sums over the modes are given whether or not the crystal survives to each temperature, and leave out anharmonicity and thermal expansion.", "An instability between the calculated wavevectors could be missed, as could a weak one to a uniform strain.", "The Debye temperature is that of a Debye spectrum with the same mean frequency, and can lie far from the usual one, which rests on the sound waves.", "The dispersion's lines are in the reciprocal axes of the conventional cell, and run from Γ up to the wave that doubles the primitive cell. A point with * is interpolated, which is least sure for the lowest branches, and can make a real mode imaginary. At ζ = 0 the longitudinal modes have their shift for that direction.", "Wavevectors q are in the reciprocal axes of the conventional cell.", "The remaining notes are on the crystal's structure and ground state.", "r²SCAN puts Cu's and Ag's filled d levels too high, so such a compound's gap is typically 0.6 to 1.1 eV too narrow, and can close."], "values": {"has_imaginary_modes": false, "highest_frequency_cm-1": 376, "optical_frequencies_at_gamma_cm-1": [70, 70, 72, 97, 97, 106, 156, 173, 173, 179, 190, 191, 191, 201, 217, 228, 228, 244, 332, 332, 365], "highest_longitudinal_frequency_at_gamma_cm-1": 376, "frequencies_at_zone_boundary_cm-1": {"q = (1/2, 1/2, 0)": [48, 54, 60, 60, 61, 73, 86, 91, 146, 147, 153, 163, 189, 190, 192, 205, 209, 209, 229, 229, 250, 335, 342, 366], "q = (0, 0, 1)": [55, 55, 56, 68, 68, 85, 85, 89, 115, 119, 177, 177, 191, 191, 194, 198, 205, 206, 229, 229, 244, 337, 337, 376], "q = (1/2, 0, 1/2)": [60, 63, 64, 65, 84, 89, 99, 105, 128, 137, 156, 160, 184, 189, 194, 196, 206, 207, 232, 237, 243, 338, 344, 351]}, "dispersion_cm-1": {"(ζ, 0, 0)": {"ζ = 0": [0, 0, 0, 70, 70, 72, 97, 97, 106, 156, 173, 174, 179, 190, 191, 194, 201, 217, 228, 240, 244, 332, 352, 365], "ζ = 1/4*": [37, 42, 60, 70, 81, 81, 86, 95, 108, 157, 164, 165, 183, 187, 194, 194, 203, 215, 230, 241, 242, 334, 352, 356], "ζ = 1/2*": [57, 62, 65, 69, 84, 89, 98, 107, 123, 146, 147, 163, 183, 188, 193, 199, 204, 208, 232, 237, 243, 338, 346, 349], "ζ = 3/4*": [55, 59, 60, 76, 78, 86, 88, 98, 123, 127, 164, 173, 188, 191, 195, 199, 202, 204, 231, 237, 241, 337, 342, 363], "ζ = 1": [55, 55, 56, 68, 68, 85, 85, 89, 115, 119, 177, 177, 191, 191, 194, 198, 205, 206, 229, 229, 244, 337, 337, 376]}, "(ζ, ζ, 0)": {"ζ = 0": [0, 0, 0, 70, 70, 72, 97, 97, 106, 156, 173, 174, 179, 190, 191, 194, 201, 217, 228, 240, 244, 332, 352, 365], "ζ = 1/8*": [21, 30, 48, 70, 73, 80, 91, 93, 108, 156, 167, 170, 181, 189, 191, 195, 203, 216, 228, 239, 245, 333, 351, 360], "ζ = 1/4*": [37, 58, 66, 74, 77, 79, 82, 97, 111, 155, 157, 166, 185, 188, 191, 200, 205, 213, 229, 239, 244, 337, 348, 356], "ζ = 3/8*": [48, 57, 64, 65, 75, 75, 81, 89, 132, 151, 156, 164, 188, 189, 190, 206, 208, 208, 229, 233, 247, 339, 340, 361], "ζ = 1/2": [48, 54, 60, 60, 61, 73, 86, 91, 146, 147, 153, 163, 189, 190, 192, 205, 209, 209, 229, 229, 250, 335, 342, 366]}, "(0, 0, ζ)": {"ζ = 0": [0, 0, 0, 70, 70, 72, 97, 97, 106, 159, 173, 173, 179, 190, 191, 191, 201, 217, 228, 228, 249, 332, 332, 376], "ζ = 1/4*": [20, 20, 32, 70, 70, 70, 95, 95, 104, 157, 174, 174, 181, 191, 191, 191, 201, 216, 228, 228, 248, 332, 332, 376], "ζ = 1/2*": [37, 37, 62, 64, 70, 70, 91, 91, 99, 149, 175, 175, 186, 191, 191, 193, 202, 213, 229, 229, 247, 334, 334, 376], "ζ = 3/4*": [50, 50, 59, 69, 69, 87, 87, 87, 97, 136, 176, 176, 191, 191, 193, 194, 204, 209, 229, 229, 245, 336, 336, 376], "ζ = 1": [55, 55, 56, 68, 68, 85, 85, 89, 115, 119, 177, 177, 191, 191, 194, 198, 205, 206, 229, 229, 244, 337, 337, 376]}}, "density_of_states": {"bin_width_cm-1": 20, "percent_of_modes": [0, 1, 7, 13, 11, 3, 2, 8, 5, 16, 9, 8, 4, 0, 0, 0, 5, 6, 2]}, "mean_frequency_cm-1": 171, "mean_frequency_by_element_cm-1": {"Cu": 122, "Ga": 170, "Al": 302, "Se": 163}, "debye_temperature_of_the_mean_frequency_K": 328, "widest_gap_cm-1": 81, "branch_groups": [{"branches": 18, "range_cm-1": [0, 217], "kinetic_energy_percent": {"Se": 56, "Cu": 33}}, {"branches": 3, "range_cm-1": [228, 251], "kinetic_energy_percent": {"Ga": 51, "Se": 49}}, {"branches": 3, "range_cm-1": [332, 376], "kinetic_energy_percent": {"Al": 81, "Se": 18}}], "zero_point_energy_meV_per_atom": 31.8, "vibrational_free_energy_meV_per_atom": {"50 K": 31, "100 K": 27, "200 K": 7, "298 K": -24, "600 K": -162, "1000 K": -403}, "vibrational_entropy_J_per_K_mol_atoms": {"50 K": 4.4, "100 K": 12.5, "200 K": 25.6, "298 K": 34.6, "600 K": 51.4, "1000 K": 64.0}, "isochoric_heat_capacity_J_per_K_mol_atoms": {"50 K": 7.9, "100 K": 15.6, "200 K": 21.6, "298 K": 23.3, "600 K": 24.5, "1000 K": 24.8}, "isochoric_specific_heat_at_298_K_J_per_g_K": 0.345, "mean_on_site_force_constant_N_per_m": {"Cu": 68, "Ga": 144, "Al": 159, "Se": 148}, "rms_displacement_along_one_axis_at_298_K_Å": {"Cu": 0.127, "Ga": 0.098, "Al": 0.096, "Se": 0.095}, "rms_displacement_along_one_axis_at_0_K_Å": {"Cu": 0.053, "Ga": 0.044, "Al": 0.052, "Se": 0.042}, "rms_displacement_by_axis_at_298_K_Å": {"Cu": {"c": 0.128, "perpendicular to c": 0.127}, "Ga": {"c": 0.098, "perpendicular to c": 0.098}, "Al": {"c": 0.099, "perpendicular to c": 0.095}, "Se": {"c": 0.092, "perpendicular to c": 0.096}}}, "structure": {"cell": {"a": 5.542, "c": 11.294}, "sites": [["Cu", "4d", 0, 0.5, 0.25], ["Ga", "2a", 0, 0, 0], ["Al", "2b", 0, 0, 0.5], ["Se", "8i", 0.2481, 0.2481, 0.3728]], "relaxed_in": "r²SCAN", "starting_structure": "a calculated one from the Alexandria database"}, "ground_state": {"method": "r²SCAN", "program": "dft", "energy_above_hull_meV_per_atom": 13, "magnetic_order": "none"}, "notes_on_the_results": {"notes": ["The zone's boundary is listed only where a wave doubles the cell. The softest mode there has 56% of its kinetic energy on Cu and 44% on Se, and moves the atoms mostly perpendicular to c. Cu moves furthest.", "The remaining notes are on the crystal's structure and ground state.", "Another structure of this formula, one from the Materials Project in space group I-4, lies 12 meV per atom below the crystal."]}, "run_times": {"this_property": ["r²SCAN single point (8 atoms, 288 k-points): 27 s on 4 vCPUs (AMD EPYC).", "r²SCAN single point, 34 runs: from 15 s (8 atoms, 288 k-points) to 88 s (16 atoms, 144 k-points) on 16 vCPUs, summing to 20 min.", "r²SCAN DFPT permittivity and Born charges with their ground state (8 atoms, 245 k-points, further k-points of its own for the field's response): 50 s on 16 vCPUs (AMD EPYC).", "phonopy, phonon spectrum and thermal properties from given force constants (8 atoms): 2 s on 4 vCPUs (Intel Xeon).", "phonopy, phonon density of states from given force constants (8 atoms): 1 s on 4 vCPUs (Intel Xeon).", "phonopy, phonon dispersion from given force constants (8 atoms): 1 s on 4 vCPUs (Intel Xeon).", "Together these used 5.5 vCPU-hours."]}}